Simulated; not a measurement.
{"formula": "Ca(OH)2", "space_group": "P2_1/c", "property": "electric field gradients and quadrupole couplings", "method": {"name": "r²SCAN", "program": "dft", "known_error": "In our tests on 74 crystals, 83 quadrupole couplings of various elements lay typically 10% from the measured ones, and within 25% four times in five, though small ones can be far off."}, "notes": ["The gradients are for atoms at rest. Vzz is the tensor's principal value of largest size. A coupling is the size of eQVzz/h, for the isotope's tabulated quadrupole moment Q (Stone, IAEA, INDC(NDS)-0833, 2021). A site's number counts its element's sites in the structure's order.", "Our tests had no ²H. Where water or a CH₃, NH₃ or NH₄ group turns, a measured coupling is an average, and can be far smaller.", "The remaining notes are on the crystal's structure and ground state.", "A real form can lie above another if it is made at high pressure or temperature. DFT can also misrank two forms, as r²SCAN puts rutile above anatase, and hcp Co above bcc.", "The gap in r²SCAN is typically 20 to 30% too narrow, by our tests."], "structure": {"cell": {"a": 5.416, "b": 6.056, "c": 5.969, "beta": 104.41}, "sites": [["Ca", "4e", 0.1873, 0.0701, 0.3122], ["O", "4e", 0.0928, 0.739, 0.5051], ["O", "4e", 0.4267, 0.1224, 0.7213], ["H", "4e", 0.2747, 0.723, 0.5767], ["H", "4e", 0.3677, 0.5002, 0.2976]], "relaxed_in": "r²SCAN", "starting_structure": "a calculated one from the Materials Project"}, "values": {"sites": {"Ca": {"Vzz_1e21_V_per_m2": -1.9, "asymmetry": 0.71, "isotope": "43Ca", "quadrupole_coupling_size_MHz": 1.87, "highest_NQR_line_MHz": 0.38}, "O1": {"Vzz_1e21_V_per_m2": 11.4, "asymmetry": 0.11, "Vzz_axis": "towards a neighbouring H", "isotope": "17O", "quadrupole_coupling_size_MHz": 7.08, "highest_NQR_line_MHz": 2.12}, "O2": {"Vzz_1e21_V_per_m2": 13.5, "asymmetry": 0.02, "Vzz_axis": "towards a neighbouring H", "isotope": "17O", "quadrupole_coupling_size_MHz": 8.36, "highest_NQR_line_MHz": 2.51}, "H1": {"Vzz_1e21_V_per_m2": 3.62, "asymmetry": 0.06, "isotope": "2H", "quadrupole_coupling_size_MHz": 0.25, "highest_NQR_line_MHz": 0.191}, "H2": {"Vzz_1e21_V_per_m2": 4.4, "asymmetry": 0.01, "isotope": "2H", "quadrupole_coupling_size_MHz": 0.304, "highest_NQR_line_MHz": 0.229}}}, "measured": ["Measured on Ca(HO)2 (P-3m1): quadrupole coupling 2.56 MHz (for Ca, for ⁴³Ca, by solid-state nuclear magnetic resonance, on a powder)."], "ground_state": {"method": "r²SCAN", "program": "dft", "energy_above_hull_meV_per_atom": 20, "magnetic_order": "none"}, "notes_on_the_results": {"notes": ["By Löwdin's projections, O1's p orbital along the axis of Vzz holds 1.50 electrons, and the two across it 1.80 each on average; O2's p orbital along the axis of Vzz holds 1.47 electrons, and the two across it 1.81 each on average. These counts move charge from anions to cations, so they compare only between sites with like neighbours, and to about 0.03 electron. In our tests such counts followed large changes of a gradient, but not always those of about 10%.", "The remaining notes are on the crystal's structure and ground state.", "The crystal lies 20 meV per atom above another structure of this formula, a measured one (COD 1001769) in space group P-3m1."]}, "run_times": {"this_property": ["r²SCAN single point with electric field gradients (20 atoms, 192 k-points): 5 s on 16 vCPUs (AMD EPYC).", "r²SCAN single point (20 atoms, 192 k-points): 7 s on 16 vCPUs (AMD EPYC).", "Together these used 3.2 vCPU-minutes."]}}